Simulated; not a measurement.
{"formula": "BiNi2SnO6", "space_group": "R3", "property": "relaxed structure and formation energy", "method": {"name": "r²SCAN", "program": "dft", "known_error": "On oxides and halides in our tests, it missed measured formation enthalpies by 0.07 eV per atom and volumes by 1% on average. Its competing phases and elements may have used any of our builds. Put on one zero, their energies agreed within 0.13 meV per atom in nine of ten, but about one magnetic run in fifty ended in another state."}, "notes": ["A learned potential took the relaxation's first steps, and DFT finished it. No distortion of lower symmetry was looked for, except any that an order of spins or orbitals brings, so the crystal may be unstable against one.", "The values with spin–orbit coupling rest on a further run, with no atom moved and the spins started along c. All the others leave it out. In our tests on four compounds of Pb, formation energies lay 0.12 eV per atom below measured enthalpies on average without the coupling, and 0.03 below with it.", "The hull is built from a list of measured and predicted phases of these elements, in the same method. Most of those were relaxed by a learned potential and then loosely by DFT, which in a few left the potential's cell as it was.", "In our tests the cohesive energies of 22 transition metals missed by 0.4 eV per atom on average, and a compound carries its elements' errors in proportion.", "Without spin–orbit coupling, which lowers free atoms of Tl, Pb, Bi and Po, the cohesive energy is too high.", "A label such as Ni1 counts that element's sites, in the structure's order.", "Our list of phases has no other structure of this formula, so none was compared.", "Without a U, r²SCAN can turn an insulating oxide or halide with moments into a metal.", "r²SCAN can give a metal moments that are too large, or that the real one lacks, and can choose the wrong order."], "caution": "Some of these results are doubtful; see the notes after them.", "values": {"formation_energy_eV_per_atom": -1.308, "energy_above_hull_meV_per_atom": 103, "cohesive_energy_eV_per_atom": 4.5, "band_gap_eV": 0.0, "states_at_fermi_level_per_eV_per_atom": 0.06, "unenhanced_sommerfeld_coefficient_mJ_per_K2_per_mol_of_atoms": 0.15, "density_g_per_cm3": 7.75, "volume_Å3_per_atom": 11.59, "magnetic_order": "antiferromagnetic", "kind_of_order_is_decided_in_this_method": true, "net_moment_μB_per_formula_unit": 0.0, "formation_energy_with_spin_orbit_eV_per_atom": -1.256, "band_gap_with_spin_orbit_eV": 0.0, "states_at_fermi_level_with_spin_orbit_per_eV_per_atom": 0.06, "dimensions_of_bonding": 3, "is_polar": true, "nearest_neighbours_Å": {"Ni–O": 2.01, "Sn–O": 2.05, "Bi–O": 2.22}, "neighbours": {"Bi": "6 O (3 at 2.22 and 3 at 2.34 Å) [BiO₆ octahedron, angles 75 to 109°]", "Ni1": "6 O (3 at 2.01 and 3 at 2.11 Å) [NiO₆ octahedron, angles 83 to 98°]", "Ni2": "6 O (3 at 2.05 and 3 at 2.11 Å) [NiO₆ octahedron, angles 78 to 100°]", "Sn": "6 O (3 at 2.05 and 3 at 2.13 Å) [SnO₆ octahedron, angles 77 to 105°]", "O1": "2 Ni at 2.05 and 2.11 Å, 1 Sn at 2.05 Å and 1 Bi at 2.34 Å", "O2": "2 Ni at 2.01 and 2.11 Å, 1 Sn at 2.13 Å and 1 Bi at 2.22 Å"}, "shortest_distances_of_other_pairs_Å": {"Ni–Sn": 2.92, "Bi–Ni": 2.98, "Bi–Sn": 3.8, "Ni–Ni": 3.84}, "lowest_mixture_of_other_formulas": [{"formula": "Bi2Sn2O7", "space_group": "Cc", "share_of_atoms": 0.55, "formation_energy_eV_per_atom": -1.634, "structure_is_from": "OQMD"}, {"formula": "Ni3O4", "space_group": "Fd-3m", "share_of_atoms": 0.263, "formation_energy_eV_per_atom": -1.127, "structure_is_by_analogy": true}, {"formula": "Ni7O8", "space_group": "Fm-3m", "share_of_atoms": 0.188, "formation_energy_eV_per_atom": -1.158, "structure_is_from": "our own calculations"}], "energy_above_that_mixture_meV_per_atom": 103}, "structure": {"cell": {"a": 5.334, "c": 14.111}, "sites": [["Bi", "3a", 0, 0, 0], ["Ni", "3a", 0, 0, 0.2113], ["Ni", "3a", 0, 0, 0.7157], ["Sn", "3a", 0, 0, 0.509], ["O", "9b", 0.0294, 0.3531, 0.7843], ["O", "9b", 0.0704, 0.7122, 0.2803]], "relaxed_in": "r²SCAN", "before_relaxation": {"source": "a calculated one from the Alexandria database", "space_group": "R3", "cell": {"a": 5.405, "c": 14.415}, "sites": [["Bi", "3a", 0, 0, 0], ["Ni", "3a", 0, 0, 0.2095], ["Ni", "3a", 0, 0, 0.7133], ["Sn", "3a", 0, 0, 0.506], ["O", "9b", 0.028, 0.3552, 0.7801], ["O", "9b", 0.0622, 0.6992, 0.2757]]}}, "notes_on_the_results": {"notes": ["The states at the Fermi level are averaged over about 0.1 eV. Its bands overlap so little that this average may be what gives it most of them, so they and the Sommerfeld coefficient are only rough.", "Through its 6 O, Bi shares a face with 1 Ni, edges with 3 Ni, and corners with 3 Ni and 6 Sn. Through its 6 O, Ni1 shares a face with 1 Bi, edges with 3 Sn, and corners with 3 Bi and 6 Ni (Ni–O–Ni 134 to 144°). Through its 6 O, Ni2 shares a face with 1 Sn, edges with 3 Bi, and corners with 6 Ni (Ni–O–Ni 134 to 144°) and 3 Sn. Through its 6 O, Sn shares a face with 1 Ni, edges with 3 Ni, and corners with 6 Bi and 3 Ni.", "The formation energy is relative to rhombohedral Bi, ferromagnetic fcc Ni, grey Sn and O₂ molecules.", "Any gap is under 0.05 eV, as the valence and conduction bands touch or nearly do. They are at most 0.04 eV apart.", "With spin–orbit coupling any gap is at most 0.01 eV."]}, "run_times": {"relaxation_and_ground_state": ["The learned potential PET-OMat, first guess at the structure, which DFT may not use (10 atoms): 9 s on 4 vCPUs (AMD EPYC).", "r²SCAN single point, 4 runs (10 atoms): from 14 s (6×6×6 k-mesh, light settings) to 31 s (6×6×6 k-mesh, spin-polarised, light settings) on 4 vCPUs (Intel Xeon), summing to 86 s.", "r²SCAN single point, 10 runs (spin-polarised): from 12 s (20 atoms, 108 k-points, light settings) to 2.1 min (20 atoms, 400 k-points) on 16 vCPUs (Intel Xeon), summing to 5.9 min.", "r²SCAN relaxation, 5 runs (spin-polarised): from 17 s (10 atoms, 7×7×7 k-mesh, 6 steps) to 39 s (20 atoms, 80 k-points, 5 steps) on 16 vCPUs (Intel Xeon), summing to 2.0 min.", "r²SCAN single point with band energies, 2 runs (20 atoms, 400 k-points, spin-polarised): 54 s (bands at 26 k-points) and 1.9 min (bands at 149 k-points) on 16 vCPUs (Intel Xeon).", "r²SCAN single point with density of states (20 atoms, 98 k-points, 784-point k-mesh for the density of states, spin-polarised): 97 s on 16 vCPUs (Intel Xeon).", "r²SCAN+SOC single point with density of states (20 atoms, 98 k-points, 784-point k-mesh for the density of states): 8.0 min on 16 vCPUs (Intel Xeon).", "r²SCAN+SOC single point with band energies (20 atoms, 98 k-points, bands at 11 k-points): 45 s on 16 vCPUs (Intel Xeon).", "Together these used 5.7 vCPU-hours."]}}